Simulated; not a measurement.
{"formula": "Zr4IrBi2", "space_group": "I4/mcm", "property": "Mössbauer parameters", "of": {"nucleus": "193Ir"}, "method": {"name": "r²SCAN", "program": "dft", "known_error": "These runs use's own PAW data, which differ from the ground state's."}, "notes": ["Spin–orbit coupling is left out, which can move the gradients at and beside Ir and Bi. In our tests it moved some heavy elements' by next to nothing, and Bi's in Bi₂Se₃ by over half."], "structure": {"cell": {"a": 11.212, "c": 5.363}, "sites": [["Zr", "16k", 0.0837, 0.2022, 0], ["Ir", "4a", 0, 0, 0.25], ["Bi", "8h", 0.1419, 0.6419, 0]], "relaxed_in": "r²SCAN", "starting_structure": "a guess, made by putting other elements into a structure that a learned potential had relaxed, and scaling its cell"}, "values": {"sites": {"Ir": {"isomer_shift_mm_per_s": 2.06, "quadrupole_splitting_mm_per_s": -0.56, "Vzz_1e21_V_per_m2": -3.65, "asymmetry": 0, "Vzz_axis": "along c (towards a neighbouring Ir)"}}}, "ground_state": {"method": "r²SCAN", "program": "dft", "energy_above_hull_meV_per_atom": 0, "magnetic_order": "none"}, "notes_on_the_results": {"notes": ["The parameters are for atoms at rest. Velocities are for the γ ray of 73 keV. The splitting has the sign of eQVzz, for the ground level's tabulated quadrupole moment Q of +751 mb (Stone, IAEA, INDC(NDS)-0833, 2021).", "By Löwdin's projections in the DFT code, Ir's d orbitals hold 7.83 electrons, and dxy + dx²−y² − (dxz + dyz)/2 − dz² is +0.06, with z along the axis of Vzz. These counts move charge from anions to cations, so they compare only between sites with like neighbours, and to about 0.03 electron. A positive imbalance makes Vzz more positive, but uneven p orbitals, which aren't counted, often outweigh it.", "The isomer shift is against Ir metal, from the density at the nucleus by a straight line that is fitted to the measured shifts of 7 sites. So few sites make the known error itself unsure, and five of them are complex ions, which we calculated in salts of our own choice."]}, "run_times": {"this_property": ["r²SCAN single point with electric field gradients (14 atoms, 648 k-points): 42 s on 4 vCPUs (Intel Xeon).", "r²SCAN single point with electric field gradients on a coarser k-mesh as a check (14 atoms, 320 k-points): 44 s on 4 vCPUs (Intel Xeon).", "r²SCAN single point (14 atoms, 320 k-points): 43 s on 4 vCPUs (AMD EPYC).", "Together these used 8.6 vCPU-minutes."]}}